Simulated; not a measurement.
{"formula": "HgCdSe2", "space_group": "Pmn2_1", "property": "piezoelectric response", "method": {"name": "r²SCAN+rVV10, from the Berry phases and stresses of strained cells, the Born charges and the vibrations at Γ, at 0 K, with the response to a field in r²SCAN", "program": "dft", "known_error": "In our tests of r²SCAN on three crystals like wurtzite, d₃₃ was 2 to 20% from the measured one, and a soft crystal's coefficients, or those whose electrons' and atoms' parts largely cancel, can be much further off."}, "notes": ["The coefficients are the independent ones of one domain, in Voigt's notation, with x along a and y in the plane of a and b. e is for a held strain, and d for a free crystal. Both change sign in the inverted crystal.", "The values leave out spin–orbit coupling.", "The remaining notes are on the crystal's structure and ground state.", "With spin–orbit coupling a gap in r²SCAN+rVV10 is usually too narrow, so it needn't be nearer the real one than the gap without."], "caution": "Some of these results are doubtful; see the notes after them.", "values": {"largest_longitudinal_e_C_per_m2": null, "largest_longitudinal_d_pC_per_N": null, "largest_shear_d_pC_per_N": null, "size_of_hydrostatic_d_pC_per_N": null, "largest_longitudinal_g_mV_m_per_N": null, "largest_thickness_coupling_k2_percent": null, "largest_shear_thickness_coupling_k2_percent": null, "largest_clamped_film_e31f_C_per_m2": null, "largest_harvesting_figure_GPa": null, "e_C_per_m2": null, "d_pC_per_N": null}, "structure": {"cell": {"a": 4.333, "b": 8.648, "c": 6.125}, "sites": [["Hg", "2a", 0, 0.1281, 0], ["Cd", "2a", 0, 0.6259, -0.0004], ["Se", "2a", 0, 0.3781, 0.2531], ["Se", "2a", 0, 0.8751, 0.2482]], "relaxed_in": "r²SCAN+rVV10", "starting_structure": "a calculated one from the Alexandria database"}, "ground_state": {"method": "r²SCAN+rVV10", "program": "dft", "energy_above_hull_meV_per_atom": 16, "magnetic_order": "none"}, "notes_on_the_results": {"notes": ["Those differ slightly, which adds to the error of any difference between the runs, and can by itself fail a check.", "The numbers that follow are only as calculated, and are too unsure to count as results. In r²SCAN+rVV10 the least direct gap is only 0.11 eV, under our limit of 0.3 eV, below which the response to a field may not be converged.", "Piezoelectric stress coefficients, with x along a and y in the plane of a and b: e₁₅ = −0.30, e₂₄ = 0.25, e₃₁ = −0.27, e₃₂ = 0.30 and e₃₃ = 0.05 C/m². Strain coefficients, for a free crystal, as calculated but too unsure to count: d₁₅ = −14.7, d₂₄ = 12.6, d₃₁ = −7.7, d₃₂ = 6.4 and d₃₃ = 1.9 pC/N.", "Elastic constants, with the atoms free and no field: C₁₁ = 77.0, C₁₂ = 35.9, C₁₃ = 49.3, C₂₂ = 75.6, C₂₃ = 48.6, C₃₃ = 63.2, C₄₄ = 20.2, C₅₅ = 20.1 and C₆₆ = 7.1 GPa.", "The longitudinal e is largest in size along (x, y, z) = (0.00, 0.80, 0.60), at +0.32 C/m². Of that, −0.98 comes from the electrons with the atoms held, and +1.30 from the atoms' shifts, to which the vibration at 144 cm⁻¹ (71% Se, 18% Cd and 10% Hg, by kinetic energy) gives +0.67.", "A plate's most nearly longitudinal thickness vibration has a coupling k² of up to 0.9%, with the plate's normal along (x, y, z) = (0.00, 0.80, 0.59). Along it, the static permittivity with the cell held is 16.8, and the stiffness against stretching is 80 GPa. A shear thickness vibration's k² is up to 2.5%, with the normal along a. Its motion is along (x, y, z) = (0.00, 0.00, 1.00), with an e of 0.30 C/m² in size and a stiffness at zero field of 20.1 GPa. The static permittivity along that normal is 18.9.", "In a film that its substrate holds in the plane, the transverse coefficient e₃₁,f, which is the charge on its faces for a stretch in the plane, is up to 0.36 C/m² in size, with the film's normal along (x, y, z) = (0.81, 0.00, 0.58). With that normal, e₃₁,f is +0.36 C/m² for a stretch along (x, y, z) = (−0.58, 0.00, 0.81), against +0.33 for one across that. Of the +0.36, −1.01 comes from the electrons with the atoms held, and +1.37 from the atoms' shifts, to which the vibration at 134 cm⁻¹ (76% Se and 20% Hg, by kinetic energy) gives +0.85. The harvesting figure e₃₁,f²/ε is up to 0.79 GPa, with the normal along (x, y, z) = (0.81, 0.00, 0.59), where the film's relative permittivity is 18.6.", "In size, the largest longitudinal d is 8.3 pC/N, along (x, y, z) = (0.83, 0.00, 0.56). The largest voltage coefficient g of a plate with electrodes on its faces, which is d over the free crystal's permittivity, both along its normal, is 50.7 mV m/N, along (x, y, z) = (0.00, 0.80, 0.60). The largest shear coefficient of any cut is 14.7 pC/N in size, with the field along a, and the shear in a plane that contains the field. The hydrostatic coefficient, which is the polarisation that an equal pressure on all sides gives, is 0.6 pC/N in size. For a field along the polar axis, in whichever sense gives the larger result, the least of the three principal strain coefficients is −6.4 pC/N.", "The electrons' and the atoms' parts largely cancel, so e and the figures that follow from it are rough.", "A run warned that its k-mesh is coarse for the Berry phase, since the states at two neighbouring points overlap by only 0.76. So e and the figures that follow from it may be off, by an amount that we haven't tested.", "The remaining notes are on the crystal's structure and ground state.", "In r²SCAN+rVV10, a gap as narrow as this crystal's is often half the real one, or less."]}, "run_times": {"this_property": ["r²SCAN+rVV10 finite-difference Γ-point phonons with their ground state (8 atoms, 180 k-points): 65 s on 16 vCPUs (AMD EPYC).", "r²SCAN DFPT permittivity and Born charges with their ground state (8 atoms, 180 k-points, 1,936-point k-mesh for the density and further k-points of its own for the field's response): 2.0 min on 16 vCPUs (Intel Xeon).", "r²SCAN+rVV10 single point with Berry-phase polarisation, 6 runs (8 atoms, 528 k-points): 27 to 52 s each on 16 vCPUs (Intel Xeon), summing to 3.7 min.", "r²SCAN+rVV10 single point with Berry-phase polarisation (8 atoms, 528 k-points): 2.5 min on 16 vCPUs (Intel Xeon).", "Together these used 2.5 vCPU-hours."]}}